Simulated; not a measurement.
{"formula": "Y3Sc", "space_group": "Pmmn", "property": "a calculation that gave no result", "of": {"calculation": "magnetocrystalline anisotropy", "settings": {"functional": "r2SCAN", "self-consistent": false}}, "method": {"name": "magnetocrystalline anisotropy, for the crystal as relaxed in r²SCAN", "program": "dft"}, "notes": ["The remaining notes are on the crystal's structure and ground state.", "r²SCAN can give a metal moments that are too large, or that the real one lacks, and can choose the wrong order."], "structure": {"origin_choice": 2, "cell": {"a": 5.733, "b": 7.113, "c": 6.168}, "sites": [["Y", "2a", 0.25, 0.25, 0.1558], ["Y", "4e", 0.25, 0.0015, 0.6698], ["Sc", "2b", 0.25, 0.75, 0.1713]], "relaxed_in": "r²SCAN", "starting_structure": "a calculated one from the Alexandria database"}, "ground_state": {"method": "r²SCAN", "program": "dft", "energy_above_hull_meV_per_atom": 24, "magnetic_order": "ferromagnetic"}, "notes_on_the_results": {"notes": ["The anisotropy is not settled, since the spins' response to spin–orbit coupling could not be solved."]}, "run_times": {"this_calculation": ["r²SCAN single point with force-theorem magnetic anisotropy, stopped by an error (8 atoms, 192 k-points, spin-polarised): 30 s on 16 vCPUs (AMD EPYC)."]}}